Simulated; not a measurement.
{"fragment": "Rh(CH2CHCH2)(CO)", "formula": "RhC4H5O", "covered_by": "Cl*, 10 in the cell, or 6.3 a nm²", "face": "MnP-type RhSi(011)", "about": "Part of a network of reactions for the thermal atomic layer deposition of RhSi on itself. The slab was cut from the crystal at rev-vdW-DF2's lattice (a = 5.570, b = 3.107, c = 6.393 Å), and is 7.0 Å thick, with its lowest 50% of atoms held and Si outermost. In rev-vdW-DF2 it had the lowest surface energy of 38 endings of 9 low-index faces that aren't polar, each in its smallest cell, at chemical potentials midway between those of the film's equilibria with its two neighbouring solids. In rev-vdW-DF2's tests of this slab with Cl, CO and an adatom, a finer k-mesh than the energies' moved an energy of adsorption by up to 0.02 eV (1.2%), and more held layers by 0.05 eV (3.8%), where the percentages are of those energies' mean size. The film is taken to be this form of the crystal, though it may grow in another, or be amorphous.", "method": "Plane-wave PAW DFT in our DFT code. rev-vdW-DF2 made the structures and vibrations, from starts that learned potentials proposed, and r²SCAN+rVV10, optB88-vdW and RPBE are single points on those structures. optB88-vdW is close kin to rev-vdW-DF2, so their agreement shows little. RPBE has no dispersion, so it binds large fragments too weakly, to the slab and to each other. A star marks what is adsorbed. Energies are electronic, with no zero-point energy unless they say so. PET-MAD ran with D3 dispersion. The slab is Rh48Si48, with its lowest 48 atoms held, in a cell of 1.58 nm² by 25 Å, with a dipole correction. Its k-mesh is 2×2 shifted for structures and 2×2 shifted for energies, which are extrapolated from a Gaussian smearing of 0.2 eV. Each energy had a search for lower electronic states. rev-vdW-DF2's also tested for a magnet, and the other methods have spin only where it found one. In a bond or a structure the slab's atoms are marked (s) and the layer's (l), and z is from the slab's highest atom under the layer alone. Atoms count as bonded within 1.22 times the sum of their covalent radii plus 0.1 Å, and hollows of different stacking aren't told apart. Wavenumbers are with the slab held still, so by the reduced mass the stretch of a bond to one of its atoms is too low, by up to about half where that atom is much the lighter. The layer is held still too, so the stretch of a heavy atom's bond to one of its light atoms can be several times too low. The layer's copies are spectators, and whatever the equation names is added to them. Every structure has that same count, which stay whole on the slab but are arranged anew, and its energy is taken against the layer alone, as its own search arranged it, which needn't be the lowest way. What is added can squeeze the spectators into the rest of a small cell, which can cost more than on a wide face at this coverage. Only a metal atom that is added, bare or in a complex, may bond to spectators, and not if one of its ligands is their like. Any other bond to one counts as another species, and so as another step. Whether such a layer would form, or last at a process's temperature, isn't tested here.", "the_layer_alone_in_rev-vdW-DF2": {"copies_by_their_bonds": {"Cl to 1 Si": 8, "Cl to 2 Rh": 2}}, "known_errors": ["Against 9 binding energies of H, O and small molecules on Ru, Rh and Ir, derived from measurements, the mean absolute error was 0.33 eV (29% of the mean size) in rev-vdW-DF2, 0.49 (43%) in r²SCAN+rVV10, 0.33 (29%) in optB88-vdW and 0.29 (25%) in RPBE. In rev-vdW-DF2, all of them were too strong. RPBE's error is mostly that of NH₃ and two alkanes, which it binds too weakly or not at all. In rev-vdW-DF2, 7 differences between them of over 0.2 eV (0.61 on average) were 25% off, and 100% had the right sign. So rev-vdW-DF2 missed our pass mark (0.2 eV and 25%, with differences under 50% off and 85% right in sign). Trends between faces are barely tested. No measured case had a halogen, a precursor or a large ligand, or was on Mo or a compound.", "In all 26 whole reactions that were checked against tabulated enthalpies (of metal halides, carbonyls and RuO₄), all four methods put the way from the gaseous precursor to the film too far uphill, by a mean 1.6 to 1.9 eV a molecule (47% to 57% of the mean size). Their spread doesn't show this error, and how it's shared among the steps is unknown.", "That check is of clean faces. Among spectators only two values were checked, water's binding among O on Ru and CO's barrier to burning among O on Rh (with 0.44 of a layer, against the measured 0.5), and the mean absolute error was 0.18 eV (20% of the mean size) in rev-vdW-DF2, 0.33 (37%) in r²SCAN+rVV10, 0.18 (21%) in optB88-vdW and 0.27 (30%) in RPBE. These are too few for a pass.", "A lower arrangement may exist. A fragment that is no step's reactant has seldom had such a start.", "Of 161 random states and tops on covered faces, a search twice as long from another seed found one lower by over 0.1 eV for 29 (18%), by 1.12 eV at most, and only a higher one for 25. It found one for 1 of the 2 that had none.", "In 14 random cases with no spin in the narrower cells, VASP's r²SCAN+rVV10 gave the saddles' heights over their two ends within 0.008 eV of this program's on average (1.0% of their mean size), and 0.04 eV at worst."], "search": "The learned potential PET-MAD relaxed 64 starts, and then 32 changes to the lowest. One more had DFT's state on the clean face, held while the spectators settled. Some were set aside, as it broke up (1 start). Another learned potential relaxed the lowest again. DFT relaxed 6 of the proposed structures.", "reaction": "Rh(solid) + 4 CH4(g) + H2O(g) → Rh(CH2CHCH2)(CO)* + 6.5 H2(g)", "its_energy_eV": {"covered": {"rev-vdW-DF2": 3.58, "r²SCAN+rVV10": 3.99, "optB88-vdW": 3.45, "RPBE": 5.59, "range": "2.14 eV, 52% of their mean size (0.54 eV without RPBE)", "signs": "agree"}, "clean": {"rev-vdW-DF2": 3.17, "r²SCAN+rVV10": 3.55, "optB88-vdW": 3.01, "RPBE": 4.37}}, "rise_from_the_clean_face_eV": {"rev-vdW-DF2": 0.41, "r²SCAN+rVV10": 0.44, "optB88-vdW": 0.44, "RPBE": 1.22, "range": "0.81 eV, 129% of their mean size (0.03 eV without RPBE)", "signs": "agree"}, "in_rev-vdW-DF2": {"bonded": "Rh to 4 Rh and 2 Si; C to 1 Rh", "bonded_on_the_clean_face": "Rh to 4 Rh and 2 Si; C to 1 Si", "bonds_to_the_slab_Å": {"Rh1–Si(s)": [2.38, 2.47], "Rh1–Rh(s)": [2.73, 2.81, 2.89, 3.03], "C10–Rh(s)": [2.03]}, "own_bonds_Å": {"Rh1–C2": 2.23, "Rh1–C5": 2.18, "C2–C5": 1.42, "Rh1–C7": 2.25, "C5–C7": 1.41, "Rh1–C10": 2.04, "C10–O11": 1.17}, "bader_charge_e": -0.15, "bader_charges_e": {"Rh1": -0.06, "C2": -0.12, "C5": -0.04, "C7": -0.1, "C10": 0.85, "O11": -1.08}, "work_function_eV": {"the_layer_alone": 6.02, "with_it": 5.64}, "wavenumbers_cm-1": "93 98 116 132 146 170 178 262 308 351 380 408 421 460 520 752 768 918 951 960 990 1021 1186 1235 1378 1454 1482 1848 3049 3059 3089 3145 3162", "to_the_nearest_spectators_Å": ["H4–Cl(l) 2.52", "H9–Cl(l) 2.54", "H3–Cl(l) 2.66"], "structure_Å": "Rh1 0.00 0.00 0.76; C2 -0.71 -1.51 2.22; H3 -1.78 -1.59 2.03; H4 -0.17 -2.45 2.30; C5 -0.22 -0.37 2.90; H6 0.75 -0.39 3.41; C7 -0.90 0.83 2.65; H8 -0.52 1.79 3.01; H9 -1.96 0.78 2.41; C10 1.36 1.48 1.10; O11 1.73 2.04 2.06; Si(s) -0.11 0.11 -1.71; Rh(s) -2.43 -0.17 -1.05; Rh(s) 1.90 1.29 -0.86; Rh(s) -0.75 2.33 -0.77; Rh(s) -0.33 -2.20 -0.83; Si(s) 1.91 -1.33 0.27; Cl(l) 0.81 -4.75 1.95; Cl(l) -3.78 2.48 1.88; Cl(l) -4.42 -1.23 2.06"}, "notes": ["Rh(CH2CHCH2)(CO)* is bound differently on the clean face (Rh to 4 Rh and 2 Si; C to 1 Si), so the two faces' values are of unlike states."], "run_times": ["a search for a fragment's layers with the learned potential PET-MAD (116 atoms): 2,883 s on 16 vCPUs (AMD EPYC).", "anneals by molecular dynamics, and relaxations with a learned potential, and not DFT (106 atoms): 41 s on one shared H100.", "relaxations with a learned potential, and not DFT, 2 runs (106 to 117 atoms): 2 s each on one shared H100.", "rev-vdW-DF2 relaxation of a slab in our DFT code, 11 runs (106 to 117 atoms): 92 to 624 s each on 16 vCPUs (AMD EPYC, Intel Xeon).", "rev-vdW-DF2 single point on a slab in our DFT code, with a search for lower electronic states, 4 runs (106 to 117 atoms): 30 to 645 s each on 16 vCPUs (AMD EPYC, Intel Xeon).", "a search for a fragment's poses with the learned potential PET-MAD (107 atoms): 766 s on 16 vCPUs (AMD EPYC).", "a search for a fragment's poses among spectators with the learned potential PET-MAD (117 atoms): 463 s on 16 vCPUs (AMD EPYC).", "a search for spectators' places around a held fragment with the learned potential PET-MAD (117 atoms): 123 s on 16 vCPUs (AMD EPYC).", "r²SCAN+rVV10 single point on a slab in our DFT code, with a search for lower electronic states, 2 runs (106 to 117 atoms): 150 to 221 s each on 16 vCPUs (AMD EPYC).", "optB88-vdW single point on a slab in our DFT code, with a search for lower electronic states, 2 runs (106 to 117 atoms): 44 to 91 s each on 16 vCPUs (AMD EPYC, Intel Xeon).", "RPBE single point on a slab in our DFT code, with a search for lower electronic states, 2 runs (106 to 117 atoms): 35 to 38 s each on 16 vCPUs (AMD EPYC, Intel Xeon).", "rev-vdW-DF2 force constants of an adsorbate by finite differences in our DFT code, 2 runs (117 atoms): 959 to 980 s each on 16 vCPUs (AMD EPYC, Intel Xeon)."]}